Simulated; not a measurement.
{"formula": "Y2Pt2In", "space_group": "P4/mbm", "property": "surface energy and work function", "of": {"face": "(1 1 0)", "termination": "half a plane of In, with Y at 0.87 Å beneath it as cut"}, "method": {"name": "r²SCAN on a slab", "program": "dft", "known_error": "In our r²SCAN tests, work functions were 0.2 eV too low on average and up to 0.7 (37 faces of 16 crystals), and five elements' mean surface energies within 21% of measurement; compounds' are untested."}, "notes": ["The surface stress is rough: in our test on one face of a metal, it went from 0.8 to 1.9 N/m with the mesh and the thickness.", "The cut leaves half of one plane on each side, and a face that ends in a whole plane can have very different values.", "The cut breaks 19.9 Y–In (3.41 Å), 10.0 Pt–In (3.03 Å) and 10.0 Y–Pt (2.85 Å) bonds per nm², for the two new faces together.", "The slab is bare and stoichiometric. A learned potential (PET-OMat) chose its cut and starting positions, from which r²SCAN relaxed it. A reconstruction may have been missed, and no other thickness was tried.", "The values leave out spin–orbit coupling."], "caution": "The crystal's structure or ground state is in some doubt; see the notes after the results.", "structure": {"cell": {"a": 7.738, "c": 3.671}, "sites": [["Y", "4g", 0.1705, 0.6705, 0], ["Pt", "4h", 0.37, 0.87, 0.5], ["In", "2b", 0, 0, 0.5]], "relaxed_in": "r²SCAN", "starting_structure": "a calculated one from the Materials Cloud three-dimensional crystals database, as copied in the data set Massive Atomic Diversity", "slab": {"atoms": 30, "thickness_A": 16.4, "surface_cell": {"a": 3.67, "b": 10.94, "gamma": 90.0}}}, "values": {"surface_energy_J_per_m2": 1.35, "work_function_eV": 3.83, "tensile_surface_stress_averaged_over_directions_N_per_m": 1.0, "outer_atoms_move_out_from_slab_middle_A": {"In": -0.13}}, "ground_state": {"method": "r²SCAN", "program": "dft", "energy_above_hull_meV_per_atom": 30, "magnetic_order": "none"}, "notes_on_the_results": {"notes": ["Another cut of this face gives 1.37 J/m², as the mean of its two sides.", "The remaining notes are on the crystal's structure and ground state.", "Learned potentials relaxed some other structures of this formula and put them higher, and DFT didn't calculate them, so one may still be lower."]}, "run_times": {"this_property": ["The learned potential PET-OMat, first guess at the structure, which DFT may not use (10 atoms): 7 s on 4 vCPUs (Intel Xeon).", "The learned potential PET-OMat, screening and relaxations of candidate slabs, 3 runs (at most 112 atoms): from 43 s (1 face) to 2.5 min (10 faces) on 16 vCPUs (AMD EPYC), summing to 4.1 min.", "r²SCAN relaxation in a fixed cell, 5 runs (cell with vacuum): from 43 s (20 atoms, 50 k-points, 5 steps) to 91 s (40 atoms, 20 k-points, 6 steps) on 16 vCPUs (AMD EPYC), summing to 5.7 min.", "r²SCAN single point, 9 runs: from 14 s (10 atoms, 945 k-points) to 60 s (40 atoms, 42 k-points, cell with vacuum) on 16 vCPUs (AMD EPYC), summing to 5.5 min.", "Together these used 4.1 vCPU-hours.", "These runs were for 5 cuts of its faces together."]}}